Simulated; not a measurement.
{"formula": "WOF4", "space_group": "I4", "property": "point defect", "of": {"defect": "Cl on F's site"}, "method": {"name": "r²SCAN+rVV10 supercell at one k-point, searched from several starting structures in PBEsol, corrected for its size, and set against HSE06's band edges", "program": "VASP 6.6.1, with our DFT code for the band edges and the permittivity, and pydefect 0.10.1 for the correction"}, "notes": ["Charges from +4 to −2 were calculated, in a supercell of 60 atoms whose images lie 9.8 Å apart. There, at one mean-value k-point, away from Γ, VASP relaxed 23 defect structures with PBEsol, and then, with r²SCAN+rVV10, the best at each charge that the defect held. A relaxation stops, often at its first step in the second functional, once it is predicted to gain under 4 meV more in the first or 8 meV in the second, and that gain is counted. One that runs out of steps may have up to 50 meV left. The size correction (after Kumagai and Oba) uses a static permittivity of 4.0 to 5.6 by axis.", "An electron that might trap itself beside it wasn't sought. Only the nearest neighbours are listed, so longer bonds may be left out.", "The remaining notes are on the crystal's structure and ground state.", "In a wide-gap oxide of Ti, V, Nb, Ta, Mo or W, the gap in r²SCAN+rVV10 is typically 0 to 15% below the measured edge of absorption, by our tests.", "With spin–orbit coupling a gap in r²SCAN+rVV10 is usually too narrow, so it needn't be nearer the real one than the gap without."], "caution": "Some of these results are doubtful; see the notes after them.", "structure": {"cell": {"a": 6.317, "c": 3.955}, "sites": [["W", "2a", 0, 0, 0], ["O", "2a", 0, 0, 0.4346], ["F", "8c", 0.0857, 0.2746, 0.9186]], "relaxed_in": "r²SCAN+rVV10", "starting_structure": "a calculated one from the Materials Project"}, "values": {"stable_charges": null, "transition_levels": null, "formation_energy_with_fermi_level_at_valence_band_top_eV": null, "formation_energy_with_fermi_level_in_mid_gap_eV": null}, "ground_state": {"method": "r²SCAN+rVV10", "program": "our DFT code", "energy_above_hull_meV_per_atom": 0, "magnetic_order": "none"}, "notes_on_the_results": {"notes": ["The band edges are HSE06's, by our DFT code, 6.3 eV apart. Aligned by the mean electrostatic potential, HSE06's valence-band top lies 0.89 eV below r²SCAN+rVV10's, and its conduction-band bottom 0.50 eV above r²SCAN+rVV10's, whose gap is 4.89 eV with the supercell's settings. These values leave out spin–orbit coupling, which narrows the ground state's gap by 0.13 eV. Unless it is said below, a deep level stays put while those edges move, so its depth changes by that edge's shift.", "The defect's levels aren't settled, since at a charge of +4 the whole cell rearranged. Started from the same rearrangement, the perfect supercell gains nothing that matters in PBEsol, so the rearrangement is the defect's own, and reaches too far for this cell.", "The study goes on without counting those runs of the defect, so none of the numbers below is settled. As the Fermi level rises through the gap, the defect's charge goes from +3 to +2, then +1, then 0. (+3/+2) lies 0.61 eV above the valence-band top and 5.67 eV below the conduction-band bottom. (+2/+1) lies 1.59 eV above the valence-band top and 4.69 eV below the conduction-band bottom. (+1/0) lies 1.71 eV above the valence-band top and 4.57 eV below the conduction-band bottom.", "At a charge of 0, it has 1 W at 2.22 Å, where F had 1 W at 1.85 Å, and lies 0.3 Å off the site. At a charge of +1, with one unpaired electron and 74% of the atoms' spin on one Cl, it has 1 W at 2.46 Å, 7 F at 2.70 to 2.94 Å and 1 O at 2.79 Å, where F had 1 W at 1.85 Å, 4 F at 2.57 to 2.92 Å and 1 O at 2.64 Å, and lies 0.4 Å off the site. At a charge of +2, it has 1 O at 1.65 Å, where F had 1 W at 1.85 Å (of which 1 W is now 2.60 Å away), and lies 0.6 Å off the site, and one O atom has moved 0.9 Å towards the defect's site. At a charge of +3, with one unpaired electron and 90% of the atoms' spin on one O and one Cl, it has 1 O at 1.56 Å, where F had 1 W at 1.85 Å (of which 1 W is now 3.16 Å away), and lies 0.9 Å off the site, and one O atom has moved 0.8 Å towards the defect's site.", "Formation energy, not settled: 0.48 eV with the Fermi level in mid-gap (−3.44 eV at the valence-band top and 0.48 eV at the conduction-band bottom), under the conditions of growth that favour the defect most, with chemical potentials, counted from the elements at 0 K, of −1.20 eV for Cl and −3.26 eV for F, in equilibrium with solid WOCl₄ from the Materials Project. Where the energy is below zero, the defect would form until it had moved the Fermi level.", "At a charge of +1 the defect can capture an electron from the conduction-band bottom, which frees 4.57 eV. Its luminescence isn't settled, since its levels aren't, so these numbers are only for information. The atoms then move, by 3.9 amu^½ Å in mass-weighted distance, and give 1.14 eV to phonons, so the emission peaks at 3.43 eV. Of that relaxation, 0.32 eV is the correction for the cell's size, mostly for the ions' polarisation beyond it. The motion and its forces are only those within the cell. By the forces that set off that motion, the phonons' mean energy is 48 meV, and so the Huang–Rhys factor is 24. That makes the band 0.55 eV wide at half its height in the cold, and 0.64 eV at 300 K. The two states' parabolas cross 2.6 eV up, which is the classical barrier to capture without light. Any error in HSE06's gap passes into these energies.", "At a charge of +4 at least one starting structure didn't settle, or rearranged the whole cell, and is left out.", "These further numbers aren't settled. Another state at a charge of +4 isn't counted, since the whole cell rearranged. If it is counted, then by r²SCAN+rVV10's own states, at +4, +3, +2, +1, 0 and −2, (+4/+3) lies 0.34 eV above the valence-band top."], "on_the_method": {"known_error": "This sort of defect wasn't checked systematically, but donors' levels deeper than 0.1 eV were 0.4 eV from measured ones on average, and anion vacancies' 0.6 eV; formation energies were 0.5 eV off for Schottky and Frenkel pairs, nearly all in halides, and a like calculation of neutral oxygen vacancies was 0.8 eV off."}}, "run_times": {"this_property": ["Our DFT code, r²SCAN single point, 2 runs (6 atoms): 5 s (108 k-points) and 9 s (500 k-points) on 4 vCPUs (AMD EPYC).", "Our DFT code, r²SCAN single point with band energies, 3 runs (6 atoms, 108 k-points): from 6 s (bands at 59 k-points) to 10 s (bands at 113 k-points) on 4 vCPUs (AMD EPYC), summing to 22 s.", "Our DFT code, HSE06 single point with band energies (6 atoms, 81 k-points, bands at 5 k-points): 18 s on 16 vCPUs (AMD EPYC).", "Our DFT code, r²SCAN single point with band energies (6 atoms, 360 k-points, bands at 4 k-points): 7 s on 4 vCPUs (AMD EPYC).", "Our DFT code, r²SCAN DFPT Γ-point phonons, permittivity and Born charges with their ground state (6 atoms, 108 k-points, further k-points of its own for the field's response): 46 s on 4 vCPUs (Intel Xeon Platinum 8223CL).", "pydefect, finite-size charge corrections, 27 runs: 2 to 3 s each on 4 vCPUs (Intel Xeon), summing to 58 s.", "Its runs, timed or not, include those on the perfect crystal, and any on an element, but not those behind its hull of competing phases."]}}